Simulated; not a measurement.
{"layers_of": "CO", "formula": "CO", "series": "Only the coverage changes.", "face": "RuAl(110)", "about": "Part of a network of reactions for the thermal atomic layer deposition of RuAl on itself. The slab was cut from the crystal at rev-vdW-DF2's lattice (a = 2.993 Å), and is 6.3 Å thick, with its lowest 50% of atoms held and Al and Ru outermost. In rev-vdW-DF2 its surface energy is 42% above that of the lowest face that was tried, (100), at chemical potentials midway between those of the film's equilibria with its two neighbouring solids. In rev-vdW-DF2's tests of this slab with Cl, CO and an adatom, a finer k-mesh than the energies' moved an energy of adsorption by up to 0.007 eV (0.4%), a wider cell (where the site was the same) by 0.01 eV (0.6%), and more held layers by 0.05 eV (2.7%), where the percentages are of those energies' mean size. The clean slab has no moment in rev-vdW-DF2, but r²SCAN+rVV10 has a magnetic state that is 1 meV an atom lower, which isn't used.", "method": "Plane-wave PAW DFT in our DFT code. rev-vdW-DF2 made the structures and vibrations, from starts that learned potentials proposed, and r²SCAN+rVV10, optB88-vdW and RPBE are single points on those structures. optB88-vdW is close kin to rev-vdW-DF2, so their agreement shows little. RPBE has no dispersion, so it binds large fragments too weakly, to the slab and to each other. A star marks what is adsorbed. Energies are electronic, with no zero-point energy unless they say so. PET-MAD ran with D3 dispersion. The slab is Al32Ru32, with its lowest 32 atoms held, in a cell of 1.01 nm² by 22.5 Å, with a dipole correction. Its k-mesh is 2×2 shifted for structures and 3×3 for energies, which are extrapolated from a Gaussian smearing of 0.2 eV. Each energy had a search for lower electronic states. rev-vdW-DF2's also tested for a magnet, and the other methods have spin only where it found one. Each layer is the lowest that was found with every copy whole and touching the slab, and with no atom of the slab over about 1.8 Å from its site. It has to repeat with the cell, so an order that doesn't fit is missed. Copies may not come within bonding distance, of about 1.25 single bonds, except by metal, Si or B atoms, or as bare P. Nothing here tests a layer against breaking up, or against a compound of the film.", "known_errors": ["Against 9 binding energies of H, O and small molecules on Ru, Rh and Ir, derived from measurements, the mean absolute error was 0.33 eV (29% of the mean size) in rev-vdW-DF2, 0.49 (43%) in r²SCAN+rVV10, 0.33 (29%) in optB88-vdW and 0.29 (25%) in RPBE. In rev-vdW-DF2, all of them were too strong. RPBE's error is mostly that of NH₃ and two alkanes, which it binds too weakly or not at all. In rev-vdW-DF2, 7 differences between them of over 0.2 eV (0.61 on average) were 25% off, and 100% had the right sign. So rev-vdW-DF2 missed our pass mark (0.2 eV and 25%, with differences under 50% off and 85% right in sign). Trends between faces are barely tested. No measured case had a halogen, a precursor or a large ligand, or was on Mo or a compound.", "Against the 7 densest layers seen in vacuum on Ru and Rh, the mean absolute error was 0.10 of a layer (17% of the mean size) in rev-vdW-DF2, 0.14 (23%) in r²SCAN+rVV10, 0.10 (17%) in optB88-vdW and 0.08 (14%) in RPBE. Ours end where one more molecule binds by under 30 kT, partly at assumed temperatures, and Cl's and Br's were 56% and 31% too dense in rev-vdW-DF2, though slow sticking may limit the measured ones. Against 2 measured falls of binding with coverage on Ru, the mean absolute error was 0.18 eV (41% of the mean size) in rev-vdW-DF2, 0.15 (34%) in r²SCAN+rVV10, 0.18 (40%) in optB88-vdW and 0.07 (16%) in RPBE. So rev-vdW-DF2 met our pass mark (20% in the layers, and 0.2 eV and 50% in the falls). No measured case was of a large ligand, or on Mo or a compound.", "For 42 random fragments and faces, a search twice as long from another seed differed by 0.010 eV a copy on average over 216 counts (4% of their mean change with coverage), and 0.24 at worst, where no atom of the slab had moved by over 0.8 Å. Where one had, it was 0.037 eV a copy on average over 69 counts (11% of their mean change with coverage), and 0.23 at worst.", "In 54 random cases with no spin in the narrower cells, VASP's r²SCAN+rVV10 gave the changes in a copy's mean energy with coverage within 0.011 eV of this program's on average (2.4% of their mean size), and 0.05 eV at worst."], "search": "At each count the learned potential PET-MAD began 64 to 96 relaxations, of ordered and random arrangements and of changes to the lowest. Another learned potential also ranked the lowest, with short anneals. DFT relaxed up to 4 of each count, and a lower one may exist.", "reaction": "CO(g) → CO*", "how_to_read": "A further copy's energy is the mean for those added since the row before. Structures have z from the clean slab's highest atom. Only the last listed copy vibrates, with everything else still, and it needn't be a typical one.", "clean_face_in_rev-vdW-DF2": {"sides_Å": [[10.37, 0.0], [-3.46, 9.77]], "repeats_of_its_smallest_cell": 8, "work_function_eV": 4.91, "highest_atoms_Å": "Al 6.91 6.11 -2.12; Al 1.73 6.11 -2.12; Al 5.18 3.67 -2.12; Al 8.64 1.22 -2.12; Al 0.00 3.67 -2.12; Al 3.46 1.22 -2.12; Al 3.46 8.55 -2.12; Al -1.73 8.55 -2.12; Ru 4.32 6.11 -2.13; Ru -0.86 6.11 -2.13; Ru 2.59 3.67 -2.13; Ru 6.05 1.22 -2.13; Ru 7.78 3.67 -2.13; Ru 0.86 1.22 -2.13; Ru 0.86 8.55 -2.13; Ru 6.05 8.55 -2.13; Al 5.18 7.33 0.00; Al 0.00 7.33 0.00; Al 3.46 4.89 0.00; Al 6.91 2.44 0.00; Al -1.72 4.88 0.00; Al 1.73 2.44 0.00; Al 5.18 0.00 0.00; Al 0.00 0.00 0.00; Ru 6.05 4.89 -0.03; Ru 0.87 4.89 -0.03; Ru 4.32 2.44 -0.03; Ru 7.78 0.00 -0.03; Ru -0.86 2.44 -0.03; Ru 2.59 0.00 -0.03; Ru 2.59 7.33 -0.03; Ru -2.59 7.33 -0.03"}, "layers": [{"copies": 1, "per_nm²": 1.0, "each_further_copy_eV": {"rev-vdW-DF2": -2.26, "r²SCAN+rVV10": -2.42, "optB88-vdW": -2.2, "RPBE": -1.89, "range": "0.53 eV, 24% of their mean size (0.22 eV without RPBE)", "signs": "agree"}, "in_rev-vdW-DF2": {"copies_by_their_bonds": {"C to 1 Ru": 1}, "bonds_to_the_slab_Å": {"C–Ru": "1.88"}, "mean_bader_charge_e": -0.28, "work_function_eV": 5.21, "largest_move_of_a_slab_atom_Å": 0.15, "the_last_copy's_wavenumbers_cm-1": "37 51 383 422 432 1946", "structure_Å": "C 4.33 2.43 2.01; O 4.33 2.43 3.17"}}, {"copies": 4, "per_nm²": 3.9, "each_further_copy_eV": {"rev-vdW-DF2": -2.33, "r²SCAN+rVV10": -2.52, "optB88-vdW": -2.27, "RPBE": -1.92, "range": "0.60 eV, 27% of their mean size (0.25 eV without RPBE)", "signs": "agree"}, "mean_of_all_copies_eV": {"rev-vdW-DF2": -2.31, "r²SCAN+rVV10": -2.49, "optB88-vdW": -2.25, "RPBE": -1.91}, "in_rev-vdW-DF2": {"copies_by_their_bonds": {"C to 1 Ru": 4}, "bonds_to_the_slab_Å": {"C–Ru": "1.89"}, "to_the_nearest_other_copy_Å": "3.34", "mean_bader_charge_e": -0.26, "work_function_eV": 5.88, "largest_move_of_a_slab_atom_Å": 0.15, "the_last_copy's_wavenumbers_cm-1": "55 65 393 434 435 1954", "structure_Å": "C 2.31 7.34 1.96; O 2.18 7.38 3.11; C 7.50 7.34 1.96; O 7.37 7.38 3.11; C -0.58 9.77 1.96; O -0.45 9.72 3.11; C 4.60 9.77 1.96; O 4.73 9.72 3.11"}}, {"copies": 6, "per_nm²": 5.9, "each_further_copy_eV": {"rev-vdW-DF2": -2.3, "r²SCAN+rVV10": -2.48, "optB88-vdW": -2.25, "RPBE": -1.86, "range": "0.62 eV, 28% of their mean size (0.23 eV without RPBE)", "signs": "agree"}, "mean_of_all_copies_eV": {"rev-vdW-DF2": -2.31, "r²SCAN+rVV10": -2.49, "optB88-vdW": -2.25, "RPBE": -1.89}, "in_rev-vdW-DF2": {"copies_by_their_bonds": {"C to 1 Ru": 6}, "bonds_to_the_slab_Å": {"C–Ru": "1.88 to 1.89"}, "to_the_nearest_other_copy_Å": "3.23", "mean_bader_charge_e": -0.25, "work_function_eV": 6.23, "largest_move_of_a_slab_atom_Å": 0.13, "the_last_copy's_wavenumbers_cm-1": "42 70 383 431 437 1957", "structure_Å": "C 0.70 5.00 1.95; O 0.61 5.07 3.10; C 5.81 4.79 1.96; O 5.68 4.75 3.11; C -0.85 10.04 1.96; O -0.85 10.17 3.11; C -2.44 7.22 1.95; O -2.35 7.16 3.10; C -0.88 2.19 1.96; O -0.88 2.06 3.11; C 2.83 7.43 1.96; O 2.95 7.47 3.11"}}, {"copies": 8, "per_nm²": 7.9, "each_further_copy_eV": {"rev-vdW-DF2": -2.18, "r²SCAN+rVV10": -2.38, "optB88-vdW": -2.12, "RPBE": -1.59, "range": "0.79 eV, 38% of their mean size (0.26 eV without RPBE)", "signs": "agree"}, "mean_of_all_copies_eV": {"rev-vdW-DF2": -2.27, "r²SCAN+rVV10": -2.46, "optB88-vdW": -2.22, "RPBE": -1.82}, "in_rev-vdW-DF2": {"copies_by_their_bonds": {"C to 1 Ru": 8}, "bonds_to_the_slab_Å": {"C–Ru": "1.89"}, "to_the_nearest_other_copy_Å": "3.04", "mean_bader_charge_e": -0.24, "work_function_eV": 6.47, "largest_move_of_a_slab_atom_Å": 0.09, "the_last_copy's_wavenumbers_cm-1": "59 112 388 431 458 1963", "structure_Å": "C 2.37 7.49 1.92; O 2.24 7.58 3.07; C 9.28 2.60 1.92; O 9.15 2.70 3.07; C 4.54 9.61 1.92; O 4.68 9.52 3.07; C 1.09 4.73 1.92; O 1.22 4.63 3.07; C 2.82 -0.16 1.92; O 2.95 -0.25 3.07; C 4.09 2.60 1.92; O 3.96 2.69 3.07; C 6.27 4.73 1.92; O 6.41 4.63 3.07; C -2.82 7.49 1.92; O -2.95 7.58 3.07"}}, {"copies": 9, "per_nm²": 8.9, "each_further_copy_eV": {"rev-vdW-DF2": -0.98, "r²SCAN+rVV10": -1.15, "optB88-vdW": -0.94, "RPBE": -0.41, "range": "0.74 eV, 85% of their mean size (0.21 eV without RPBE)", "signs": "agree"}, "mean_of_all_copies_eV": {"rev-vdW-DF2": -2.13, "r²SCAN+rVV10": -2.32, "optB88-vdW": -2.08, "RPBE": -1.66}, "in_rev-vdW-DF2": {"copies_by_their_bonds": {"C to 1 Ru": 9}, "bonds_to_the_slab_Å": {"C–Ru": "1.88 to 1.90"}, "to_the_nearest_other_copy_Å": "2.42 to 3.03", "mean_bader_charge_e": -0.26, "work_function_eV": 6.46, "largest_move_of_a_slab_atom_Å": 0.4, "the_last_copy's_wavenumbers_cm-1": "86 147 408 437 450 1939", "structure_Å": "C 2.61 7.36 1.96; O 2.65 7.41 3.11; C 0.86 4.89 1.94; O 0.86 4.89 3.09; C 6.05 4.89 1.96; O 6.05 4.89 3.11; C 5.31 9.07 1.83; O 5.71 8.79 2.89; C 3.94 2.71 1.87; O 3.75 2.85 3.00; C -2.21 7.06 1.87; O -2.02 6.93 3.00; C 2.59 0.00 1.96; O 2.59 0.00 3.11; C -0.87 2.42 1.96; O -0.91 2.36 3.11; C 6.79 0.70 1.84; O 6.39 0.99 2.89"}}, {"copies": 10, "per_nm²": 9.9, "each_further_copy_eV": {"rev-vdW-DF2": -0.94, "r²SCAN+rVV10": -1.15, "optB88-vdW": -0.87, "RPBE": -0.27, "range": "0.88 eV, 109% of their mean size (0.28 eV without RPBE)", "signs": "agree"}, "mean_of_all_copies_eV": {"rev-vdW-DF2": -2.01, "r²SCAN+rVV10": -2.2, "optB88-vdW": -1.96, "RPBE": -1.52}, "in_rev-vdW-DF2": {"copies_by_their_bonds": {"C to 1 Ru": 10}, "bonds_to_the_slab_Å": {"C–Ru": "1.88 to 1.90"}, "to_the_nearest_other_copy_Å": "2.41 to 3.04", "mean_bader_charge_e": -0.27, "work_function_eV": 6.41, "largest_move_of_a_slab_atom_Å": 0.39, "the_last_copy's_wavenumbers_cm-1": "53 115 390 429 474 1962", "structure_Å": "C 0.09 1.70 1.84; O 0.45 1.40 2.90; C 8.48 3.07 1.84; O 8.07 3.31 2.90; C 7.49 7.57 1.90; O 7.34 7.69 3.04; C 4.63 2.25 1.91; O 4.81 2.15 3.05; C 5.73 5.08 1.90; O 5.56 5.18 3.05; C -0.58 9.54 1.90; O -0.43 9.41 3.04; C -0.09 5.63 1.84; O -0.45 5.93 2.90; C 1.89 4.26 1.84; O 2.30 4.02 2.90; C 2.57 7.35 1.95; O 2.53 7.32 3.11; C 4.34 9.76 1.95; O 4.38 9.79 3.11"}}, {"copies": 12, "per_nm²": 11.8, "each_further_copy_eV": {"rev-vdW-DF2": -0.54, "r²SCAN+rVV10": -0.74, "optB88-vdW": -0.46, "RPBE": 0.23, "range": "0.97 eV, 197% of their mean size (0.28 eV without RPBE)", "signs": "differ, but only by RPBE's"}, "mean_of_all_copies_eV": {"rev-vdW-DF2": -1.77, "r²SCAN+rVV10": -1.96, "optB88-vdW": -1.71, "RPBE": -1.23}, "in_rev-vdW-DF2": {"copies_by_their_bonds": {"C to 1 Ru": 12}, "bonds_to_the_slab_Å": {"C–Ru": "1.88 to 1.91"}, "to_the_nearest_other_copy_Å": "2.32 to 2.71", "mean_bader_charge_e": -0.28, "work_function_eV": 6.35, "largest_move_of_a_slab_atom_Å": 0.36, "the_last_copy's_wavenumbers_cm-1": "88 192 403 430 463 1955", "structure_Å": "C 1.84 4.26 1.84; O 2.16 4.06 2.94; C 6.80 0.63 1.84; O 6.48 0.83 2.94; C 5.13 5.59 1.84; O 4.84 5.83 2.94; C 5.29 9.14 1.84; O 5.61 8.95 2.94; C 0.06 9.07 1.84; O 0.35 8.83 2.94; C -2.59 7.33 1.95; O -2.59 7.33 3.11; C 4.32 2.44 1.95; O 4.32 2.44 3.11; C 6.97 4.18 1.84; O 7.26 3.95 2.94; C -0.86 2.44 1.95; O -0.86 2.45 3.11; C 2.59 7.33 1.95; O 2.59 7.33 3.11; C -0.11 5.52 1.84; O -0.43 5.72 2.94; C 1.67 0.71 1.84; O 1.38 0.94 2.94"}}, {"copies": 13, "per_nm²": 12.8, "each_further_copy_eV": {"rev-vdW-DF2": 0.1, "r²SCAN+rVV10": -0.09, "optB88-vdW": 0.22, "RPBE": 1.17, "range": "1.26 eV, 319% of their mean size (0.31 eV without RPBE)", "signs": "differ"}, "mean_of_all_copies_eV": {"rev-vdW-DF2": -1.62, "r²SCAN+rVV10": -1.81, "optB88-vdW": -1.56, "RPBE": -1.05}, "in_rev-vdW-DF2": {"copies_by_their_bonds": {"C to 1 Ru": 8, "C to 1 Al and 2 Ru": 2, "C to 1 Al and 1 Ru": 2, "C to 2 Al and 1 Ru": 1}, "bonds_to_the_slab_Å": {"C–Al": "2.25 to 2.50", "C–Ru": "1.88 to 2.14"}, "to_the_nearest_other_copy_Å": "2.29 to 2.76", "mean_bader_charge_e": -0.31, "work_function_eV": 6.3, "largest_move_of_a_slab_atom_Å": 0.43, "the_last_copy_is_bonded": "C to 1 Al and 1 Ru", "the_last_copy's_wavenumbers_cm-1": "146 206 392 432 477 1958", "structure_Å": "C 1.57 8.07 1.84; O 1.26 8.31 2.93; C 2.26 5.71 1.56; O 2.49 5.65 2.72; C 5.36 5.36 2.05; O 5.14 5.51 3.17; C 5.08 1.73 1.91; O 5.28 1.45 3.02; C -0.18 1.96 1.84; O 0.15 1.72 2.92; C 0.15 4.61 1.95; O -0.07 4.45 3.07; C -1.63 6.86 1.91; O -1.29 6.78 3.01; C 7.27 4.03 1.74; O 7.59 3.80 2.84; C -0.98 9.86 1.94; O -1.00 9.88 3.10; C 3.15 2.96 1.81; O 2.73 3.05 2.88; C 4.02 8.17 1.56; O 4.16 7.97 2.72; C 7.80 0.76 1.96; O 7.87 1.02 3.08; C 6.91 8.25 1.82; O 6.69 8.61 2.89"}}, {"copies": 14, "per_nm²": 13.8, "each_further_copy_eV": {"rev-vdW-DF2": 0.67, "r²SCAN+rVV10": 0.57, "optB88-vdW": 0.76, "RPBE": 1.67, "range": "1.10 eV, 120% of their mean size (0.19 eV without RPBE)", "signs": "agree"}, "mean_of_all_copies_eV": {"rev-vdW-DF2": -1.46, "r²SCAN+rVV10": -1.64, "optB88-vdW": -1.39, "RPBE": -0.85}, "in_rev-vdW-DF2": {"copies_by_their_bonds": {"C to 1 Ru": 6, "C to 1 Al and 2 Ru": 4, "C to 1 Al and 1 Ru": 4}, "bonds_to_the_slab_Å": {"C–Al": "2.13 to 2.53", "C–Ru": "1.89 to 2.12"}, "to_the_nearest_other_copy_Å": "2.32 to 2.38", "mean_bader_charge_e": -0.32, "work_function_eV": 6.3, "largest_move_of_a_slab_atom_Å": 0.41, "the_last_copy_is_bonded": "C to 1 Al and 2 Ru", "the_last_copy's_wavenumbers_cm-1": "213 295 363 447 466 1761", "structure_Å": "C 5.13 1.80 1.97; O 5.38 1.59 3.07; C 3.40 6.69 1.97; O 3.64 6.48 3.07; C 0.65 5.54 2.03; O 0.64 5.81 3.15; C -0.92 0.71 1.51; O -0.48 0.56 2.60; C 8.40 2.82 1.88; O 7.99 2.82 2.95; C 6.67 7.71 1.87; O 6.26 7.71 2.95; C 1.63 8.25 1.80; O 1.37 8.56 2.88; C 3.94 9.62 2.14; O 3.86 9.47 3.28; C -2.65 5.60 1.51; O -2.21 5.45 2.60; C -1.21 8.10 1.58; O -1.10 7.90 2.74; C 5.66 4.74 2.14; O 5.59 4.58 3.28; C 3.36 3.36 1.80; O 3.09 3.67 2.88; C 2.38 0.66 2.03; O 2.37 0.92 3.15; C 0.52 3.21 1.58; O 0.63 3.01 2.74"}}, {"copies": 16, "per_nm²": 15.8, "each_further_copy_eV": {"rev-vdW-DF2": 1.49, "r²SCAN+rVV10": 1.45, "optB88-vdW": 1.57, "RPBE": 2.65, "range": "1.20 eV, 67% of their mean size (0.12 eV without RPBE)", "signs": "agree"}, "mean_of_all_copies_eV": {"rev-vdW-DF2": -1.09, "r²SCAN+rVV10": -1.26, "optB88-vdW": -1.02, "RPBE": -0.41}, "in_rev-vdW-DF2": {"copies_by_their_bonds": {"C to 1 Ru": 8, "C to 1 Al and 2 Ru": 8}, "bonds_to_the_slab_Å": {"C–Al": "2.14", "C–Ru": "1.92 to 2.14"}, "to_the_nearest_other_copy_Å": "2.41", "mean_bader_charge_e": -0.37, "work_function_eV": 6.28, "largest_move_of_a_slab_atom_Å": 0.37, "the_last_copy_is_bonded": "C to 1 Al and 2 Ru", "the_last_copy's_wavenumbers_cm-1": "270 283 335 412 434 1742", "structure_Å": "C 5.10 9.23 2.01; O 5.26 9.11 3.14; C -0.08 1.90 2.01; O 0.08 1.78 3.14; C 5.10 1.90 2.01; O 5.26 1.78 3.14; C 6.83 4.34 2.01; O 6.99 4.23 3.14; C -0.72 4.18 1.57; O -0.87 4.29 2.74; C 2.74 9.07 1.57; O 2.58 9.17 2.74; C -2.45 9.07 1.57; O -2.60 9.17 2.74; C 4.46 4.18 1.57; O 4.31 4.29 2.74; C 1.64 4.34 2.01; O 1.81 4.23 3.14; C 3.37 6.79 2.01; O 3.54 6.67 3.14; C 6.19 6.62 1.57; O 6.04 6.73 2.74; C 2.74 1.74 1.57; O 2.58 1.84 2.74; C -0.08 9.23 2.01; O 0.08 9.11 3.14; C -1.81 6.79 2.01; O -1.65 6.67 3.14; C 1.01 6.63 1.57; O 0.86 6.73 2.74; C 7.92 1.74 1.57; O 7.77 1.84 2.74"}}], "denser_layers": "The search stopped once further copies bound over 3.5 eV more weakly than a lone one on PET-MAD. Beyond 13 in the cell further copies are unbound against CO(g) in every method, so those rows are forced packings. A real layer may saturate well before that.", "whether_the_methods_agree_on_further_copies": {"margin_eV": 0.05, "on_each_member's_sign": {"agree": 8, "disagree": 2}, "on_each_pair's_order": {"agree": 40, "disagree": 0, "too_close_to_tell": 5}}, "run_times": ["a search for a fragment's layers with the learned potential PET-MAD (96 atoms): 3,201 s on 16 vCPUs (Intel Xeon).", "anneals by molecular dynamics, and relaxations with a learned potential, and not DFT, 10 runs (66 to 96 atoms): 88 to 155 s each on one shared H100.", "relaxations with a learned potential, and not DFT, 10 runs (66 to 96 atoms): 1 to 4 s each on one shared H100.", "rev-vdW-DF2 relaxation of a slab in our DFT code, 40 runs (64 to 96 atoms): 22 to 300 s each on 16 vCPUs (AMD EPYC, Intel Xeon).", "rev-vdW-DF2 single point on a slab in our DFT code, with a search for lower electronic states, 12 runs (64 to 96 atoms): 40 to 655 s each on 16 vCPUs (AMD EPYC, Intel Xeon).", "r²SCAN+rVV10 single point on a slab in our DFT code, with a search for lower electronic states, 11 runs (64 to 96 atoms): 60 to 308 s each on 16 vCPUs (AMD EPYC, Intel Xeon).", "optB88-vdW single point on a slab in our DFT code, with a search for lower electronic states, 11 runs (64 to 96 atoms): 29 to 127 s each on 16 vCPUs (AMD EPYC, Intel Xeon).", "RPBE single point on a slab in our DFT code, with a search for lower electronic states, 11 runs (64 to 96 atoms): 22 to 74 s each on 16 vCPUs (AMD EPYC, Intel Xeon).", "rev-vdW-DF2 force constants of an adsorbate by finite differences in our DFT code, 10 runs (66 to 96 atoms): 95 to 635 s each on 16 vCPUs (AMD EPYC, Intel Xeon)."]}